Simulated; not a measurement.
{"formula": "Ba3Ga4Al2", "space_group": "C2/m", "property": "relaxed structure and formation energy", "method": {"name": "r²SCAN", "program": "dft", "known_error": "On alloys and other crystals with few anions or none in our tests, it missed measured formation enthalpies by 0.05 eV per atom and volumes by 1.5% on average. Its competing phases and elements may have used any of our builds. Put on one zero, their energies agreed within 0.13 meV per atom in nine of ten, but about one magnetic run in fifty ended in another state."}, "notes": ["A learned potential took the relaxation's first steps, and DFT finished it. No distortion of lower symmetry was looked for, except any that an order of spins or orbitals brings, so the crystal may be unstable against one.", "The hull is built from a list of measured and predicted phases of these elements, in the same method. Most of those were relaxed by a learned potential and then loosely by DFT, which in a few left the potential's cell as it was.", "The states at the Fermi level are averaged over about 0.1 eV.", "A label such as Ba1 counts that element's sites, in the structure's order.", "The formation energy is relative to bcc Ba, α-Ga and fcc Al.", "Our list of phases has no other structure of this formula, so none was compared."], "values": {"formation_energy_eV_per_atom": -0.465, "energy_above_hull_meV_per_atom": 32, "cohesive_energy_eV_per_atom": 3.2, "band_gap_eV": 0.0, "states_at_fermi_level_per_eV_per_atom": 0.47, "unenhanced_sommerfeld_coefficient_mJ_per_K2_per_mol_of_atoms": 1.12, "density_g_per_cm3": 4.86, "volume_Å3_per_atom": 28.27, "magnetic_order": "none", "dimensions_of_bonding": 3, "is_polar": false, "nearest_neighbours_Å": {"Ga–Ga": 2.54, "Ga–Al": 2.62, "Ba–Ga": 3.4}, "neighbours": {"Ba1": "8 Ga (4 at 3.62, 2 at 3.71 and 2 at 3.82 Å), 4 Al at 3.74 Å and 6 Ba at 4.39 Å", "Ba2": "8 Ga at 3.40 to 3.77 Å, 5 Ba (1 at 3.41 and 4 at 4.39 Å) and 4 Al (2 at 3.47, 1 at 3.85 and 1 at 4.06 Å)", "Ga1": "3 Al (2 at 2.62 and 1 at 2.69 Å), 2 Ga at 3.33 Å and 6 Ba at 3.43 to 3.82 Å", "Ga2": "2 Ga at 2.54 Å, 1 Al at 2.65 Å and 6 Ba at 3.40 to 3.71 Å", "Al": "4 Ga (2 at 2.62, 1 at 2.65 and 1 at 2.69 Å) and 5 Ba (2 at 3.47, 2 at 3.74 and 1 at 3.85 Å)"}, "lowest_mixture_of_other_formulas": [{"formula": "BaGaAl", "space_group": "P4/nmm", "share_of_atoms": 0.667, "formation_energy_eV_per_atom": -0.458, "structure_is_from": "Alexandria"}, {"formula": "BaGa2", "space_group": "P6/mmm", "share_of_atoms": 0.333, "formation_energy_eV_per_atom": -0.577, "structure_is_from": "the Materials Project"}], "energy_above_that_mixture_meV_per_atom": 32}, "structure": {"cell": {"a": 13.027, "b": 4.395, "c": 9.533, "beta": 111.23}, "sites": [["Ba", "2a", 0, 0, 0], ["Ba", "4i", 0.3978, 0, 0.3266], ["Ga", "4i", 0.1489, 0, 0.4264], ["Ga", "4i", 0.268, 0, 0.9458], ["Al", "4i", 0.3135, 0, 0.6969]], "relaxed_in": "r²SCAN", "before_relaxation": {"source": "a calculated one from the Alexandria database", "space_group": "C2/m", "cell": {"a": 12.961, "b": 4.47, "c": 9.572, "beta": 110.84}, "sites": [["Ba", "2a", 0, 0, 0], ["Ba", "4i", 0.3952, 0, 0.3244], ["Ga", "4i", 0.145, 0, 0.4245], ["Ga", "4i", 0.2693, 0, 0.9452], ["Al", "4i", 0.3172, 0, 0.6956]]}}, "notes_on_the_results": {"notes": ["No moments survive from a start with parallel spins."]}, "run_times": {"relaxation_and_ground_state": ["The learned potential PET-MAD, first guess at the structure, which DFT may not use (9 atoms): 15 s on 4 vCPUs (AMD EPYC).", "r²SCAN single point, 3 runs (9 atoms): from 12 s (120 k-points, light settings) to 18 s (120 k-points, spin-polarised, light settings) on 4 vCPUs (AMD EPYC), summing to 45 s.", "r²SCAN single point (9 atoms, 400 k-points): 9 s on 16 vCPUs (AMD EPYC).", "r²SCAN relaxation, 2 runs (9 atoms): 17 s (180 k-points, 8 steps) and 17 s (400 k-points, 5 steps) on 16 vCPUs (AMD EPYC).", "r²SCAN single point with band energies (9 atoms, 180 k-points, bands at 290 k-points): 16 s on 16 vCPUs (AMD EPYC).", "Together these used 20 vCPU-minutes."]}}